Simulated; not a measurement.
{"formula": "CsHg2MnCl8", "space_group": "P-1", "property": "band gap", "method": {"name": "HSE06, without phonons or spin–orbit coupling, but for the values that name the coupling", "program": "dft", "known_error": "In our tests on 44 magnetic insulators of 3d metals, HSE06 missed the measured gap, mostly an edge of absorption, by 0.7 eV on average, and was usually too wide."}, "notes": ["Whether the gap is direct is judged in the zone of the magnetic cell, which is twice as large as the crystal's primitive cell and folds its bands.", "Excitations within a partly filled d shell can absorb light far below this gap.", "That is with the moments along c, and is only an estimate, since a magnet's band edges may be other states in the two methods.", "The remaining notes are on the crystal's structure and ground state.", "r²SCAN+U+rVV10 can choose the wrong magnetic order, or give one to a crystal that really has none."], "values": {"band_gap_eV": 2.55, "gap_type": "indirect", "least_direct_gap_eV": 2.64, "band_gap_with_spin_orbit_eV": 2.55, "sizes_of_the_largest_moments_within_atomic_spheres_μB": {"Mn": 3.72}}, "structure": {"cell": {"a": 6.566, "b": 6.769, "c": 8.237, "alpha": 108.63, "beta": 94.07, "gamma": 101.31}, "sites": [["Cs", "1a", 0, 0, 0], ["Hg", "2i", 0.4534, 0.2973, 0.7374], ["Mn", "1g", 0, 0.5, 0.5], ["Cl", "2i", 0.0797, 0.5536, 0.245], ["Cl", "2i", 0.2358, 0.8119, 0.6498], ["Cl", "2i", 0.2945, 0.2713, 0.4677], ["Cl", "2i", 0.453, 0.7412, -0.0024]], "relaxed_in": "r²SCAN+U+rVV10 (U = 1.7 eV on Mn)", "starting_structure": "a calculated one from the Alexandria database"}, "ground_state": {"method": "r²SCAN+U+rVV10", "program": "dft", "energy_above_hull_meV_per_atom": 53, "band_gap_eV": 1.5, "band_gap_with_spin_orbit_eV": 1.49, "magnetic_order": "antiferromagnetic"}, "notes_on_the_results": {"notes": ["Spin–orbit coupling doesn't change the gap in r²SCAN+U+rVV10 on this structure, and so is taken not to change HSE06's."]}, "run_times": {"this_property": ["HSE06 single point with band energies (24 atoms, 12 k-points, bands at 8 k-points, spin-polarised): 81 s on 32 vCPUs (Intel Xeon)."]}}